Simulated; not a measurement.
{"formula": "C14H11N3O5", "space_group": "P-1", "property": "refractive index and optical absorption", "method": {"name": "r²SCAN+rVV10 by independent particles, moved to HSE06's gap, without excitons, local fields, phonons or spin–orbit coupling", "program": "dft", "known_error": "In our tests on three crystals of molecules or rare-gas atoms the refractive index was 6 to 9% too high, partly because their relaxed cells are denser than the measured ones."}, "notes": ["Local fields, which are strong in a molecule or a molecular ion, would lower the index most along its bonds, and can halve the birefringence, though they hardly changed a carbonate's.", "The onsets rest on HSE06's gap, which is too narrow in such crystals, and leave out excitons, which lower a real edge and so take back much of that error, or reverse it. In our two tests, that gap lay 0.3 and 0.4 eV above the measured edge of absorption.", "Coordinates of k are in the reciprocal axes of the conventional cell.", "The remaining notes are on the crystal's structure and ground state.", "In a crystal of molecules, the gap in r²SCAN+rVV10 was typically 35 to 45% narrower than by G₀W₀ in our tests."], "caution": "The crystal's structure or ground state is in some doubt; see the notes after the results.", "values": {"refractive_index_at_long_wavelengths": 1.86, "electronic_permittivity": 3.47, "refractive_index_at_589_nm": 2.01, "refractive_index_at_589_nm_by_polarisation": {"at 51° from a": 1.68, "at 33° from c": 1.95, "at 40° from a": 2.33}, "birefringence_at_long_wavelengths": 0.444, "birefringence_at_589_nm": 0.652, "abbe_number": 5.1, "onset_of_direct_absorption_at_1_per_μm_eV": 2.92, "onset_above_band_gap_eV": 0.07, "onset_of_direct_absorption_at_10_per_μm_eV": 2.92, "direct_absorption_at_589_nm_per_μm": 0, "efficiency_of_an_ideal_solar_cell_0.5_μm_thick_by_direct_absorption_percent": 5.3}, "structure": {"cell": {"a": 7.417, "b": 7.943, "c": 12.181, "alpha": 74.32, "beta": 73.86, "gamma": 87.91}, "sites": [["C", "2i", 0.0318, 0.1572, 0.2377], ["C", "2i", 0.0292, 0.3301, 0.9199], ["C", "2i", 0.0692, 0.8296, 0.0818], ["C", "2i", 0.1251, 0.2201, 0.6021], ["C", "2i", 0.1281, 0.3057, 0.2332], ["C", "2i", 0.1387, 0.1783, 0.7187], ["C", "2i", 0.1282, 0.0277, 0.1895], ["C", "2i", 0.2848, 0.2678, 0.5077], ["C", "2i", 0.3125, 0.1887, 0.7406], ["C", "2i", 0.32, 0.3249, 0.1779], ["C", "2i", 0.3236, 0.0439, 0.142], ["C", "2i", 0.42, 0.1939, 0.1349], ["C", "2i", 0.4572, 0.2747, 0.5314], ["C", "2i", 0.4726, 0.2382, 0.6465], ["H", "2i", 0.0107, 0.785, 0.4141], ["H", "2i", 0.0778, 0.5965, 0.0333], ["H", "2i", 0.0544, 0.4066, 0.2697], ["H", "2i", 0.106, 0.4127, 0.8337], ["H", "2i", 0.1193, 0.8541, 0.7254], ["H", "2i", 0.1286, 0.289, 0.9725], ["H", "2i", 0.2772, 0.301, 0.417], ["H", "2i", 0.3223, 0.1534, 0.8308], ["H", "2i", 0.3984, 0.9399, 0.1095], ["H", "2i", 0.392, 0.7541, 0.3379], ["H", "2i", 0.4295, 0.7912, 0.9037], ["O", "2i", 0.1882, 0.9114, 0.9938], ["O", "2i", 0.2229, 0.6676, 0.5441], ["O", "2i", 0.3279, 0.6003, 0.205], ["O", "2i", 0.3851, 0.6609, 0.668], ["O", "2i", 0.4194, 0.4865, 0.9008], ["N", "2i", 0.0251, 0.8829, 0.1863], ["N", "2i", 0.4169, 0.4897, 0.16], ["N", "2i", 0.3725, 0.6813, 0.5667]], "relaxed_in": "r²SCAN+rVV10", "starting_structure": "a measured one from the Crystallography Open Database"}, "ground_state": {"method": "r²SCAN+rVV10", "program": "dft", "energy_above_hull_meV_per_atom": 419, "magnetic_order": "none"}, "notes_on_the_results": {"notes": ["Every transition is moved up by 0.77 eV, which makes the least direct gap 2.92 eV, as in HSE06. The band gap in HSE06 is 2.85 eV, and without phonons nothing is absorbed between the two.", "The transition across r²SCAN+rVV10's least direct gap, at the zone-boundary point k = (0, 0, 0.5), is weak: its Kane energy 2|p|²/m is 0.78 eV, as a mean over polarisations. The first transition at that point whose mean Kane energy is 1 eV or more lies 0.51 eV higher. But absorption is strong just above that gap, so the transition across the least direct gap doesn't describe the edge.", "Some polarisation reaches 1 per μm at 2.92 eV, and at 3.41 eV all of them do, a spread of 0.49 eV. The first polarisation lies at 48° from a and the last at 48° from a, 84° apart.", "Up to 10 eV, the mean ε₂, smoothed by 0.1 eV, has 6 peaks, of which the lowest in energy and the most prominent are 3.6 at 3.0 eV, 3.8 at 3.4 eV, 3.5 at 5.5 eV and 2.8 at 6.1 eV.", "Sunlight (AM1.5G) offers 2.7 mA/cm² above the band gap of 2.85 eV, of which a film 500 nm thick on a mirror, with no reflection at its front, absorbs 2.3 by direct transitions. With only the radiative loss of a perfect absorber with that gap, a film's efficiency would be 5.3%.", "The remaining notes are on the crystal's structure and ground state.", "The crystal's relaxation moved far from the starting structure."]}, "run_times": {"this_property": ["HSE06 single point with band energies (66 atoms, 18 k-points, bands at 8 k-points): 52 s on 32 vCPUs (Intel Xeon).", "r²SCAN+rVV10 single point with independent-particle optics (66 atoms, 36 k-points, 272 bands, k·p interpolation between the k-points): 71 s on 16 vCPUs (Intel Xeon).", "r²SCAN+rVV10 single point with independent-particle optics (66 atoms, 36 k-points, 1 k-point for the optics, 86 empty bands): 34 s on 16 vCPUs (AMD EPYC).", "Together these used 56 vCPU-minutes."]}}